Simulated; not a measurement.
{"series": "the In 3d line of a film, from that of the In₀.₅Ga₀.₅As beside it, by the film", "what_changes": "the film or its model, and with it the interfaces' bonds and dipoles", "about": "These values are gathered from the members' own records, and the series may have further members that aren't given here. A pair of members is compared in the methods that have both. The methods disagree on it if two put it in opposite orders, each by more than any stated margin, and it's otherwise too close to tell if one is within that margin. Signs are counted likewise. A percentage is null where the mean size is within the margin. Agreement between methods doesn't show that they're right.", "quantities": [{"quantity": "the shift between their mean lines, in eV", "methods_and_checks": ["XPS binding energies by ΔSCF in VASP 6.6.1, with plane waves to 420 eV and PAW potentials, in the screened hybrid HSE06, the meta-GGA r²SCAN and the GGA PBEsol, each self-consistent. A binding energy is the total energy with one core electron taken from one atom, less the ground state's, with the atoms held. The valence electrons relax about the hole. The hole is spherical and has no spin, and the other core electrons are frozen, so there are no multiplets, spin–orbit splittings, satellites or widths. The structures were relaxed beforehand in our DFT code's HSE06. The runs have the one k-point (¼, ¼, ¼). The electron leaves the cell, and the hole's periodic images are removed by this study's own solution of Komsa and Pasquarello's model, with the layers' calculated optical permittivities. That leaves a lone hole at its nearest interface, with the thick layer on each side going on for ever, and with any layer of under 8.5 Å between them as it is. No layer has free carriers. Each binding energy is calculated as a difference from the same line in a gas. A shift uses no measured value. The valence edge of In₀.₅Ga₀.₅As is its bulk's, at the layer's middle in the clean stack, in each functional's own bands, and a crystal's includes spin–orbit coupling. Its distance from this cell's last filled level is our DFT code's, with r²SCAN's for PBEsol. A measurement from the Fermi level is higher by that level's height over the edge. Against measurements, this study's HSE06 values (r²SCAN's at metals) were off on average by 0.32 eV (28.4%) in 55 shifts of atoms at interfaces or defects (with the right sign in 50 of the 51 of 0.3 eV or more), 0.33 eV (12.1%) in 16 shifts between layers (with the right sign in 16 of the 16 of 0.3 eV or more) and 0.42 eV (42% of a typical shift of 1 eV) in 38 lines counted from another element's or from a metal's Fermi level. Our marks are 25% with nine right signs in ten for each of the first two groups, and 0.5 eV for the third. By those, the first misses. Without GeO₂'s values, whose miss led us to change Ge's PAW file, the first group was 0.29 eV (26.6%) off, and the first misses. 49 more measured values have no calculated one. A measured peak's assignment to a bonding is itself often inferred, and some were measured on another shell, as Ga's and Ge's 3d. Of the shifts in the first two groups, In's 2 were 0.20 eV (41%) off, too small. As a test of the frozen core, HSE06's shifts between gas molecules were set against all-electron ΔSCF in PySCF: In 3d was, in one shift, within 0.01 eV (1%). Each value is a layer's mean, in one small model, and atoms of one bonding differ by a few tenths of an eV in a glass. The core is frozen but for the hole."], "members": [{"member": "InP, in a stack of In₀.₅Ga₀.₅As on InP(001)", "note": "In our DFT code's HSE06 its barrier for holes from In₀.₅Ga₀.₅As into InP, as a mean over its interfaces, is 0.11 eV (33%) over the median of 3 laboratories' measurements.", "HSE06": 0.15, "r²SCAN": 0.15, "PBEsol": 0.13}, {"member": "In₀.₅Al₀.₅As, in a stack of In₀.₅Al₀.₅As on In₀.₅Ga₀.₅As(001)", "note": "In our DFT code's HSE06 its barrier for holes from In₀.₅Ga₀.₅As into In₀.₅Al₀.₅As, as a mean over its interfaces, is 0.00 eV (1%) over the median of 2 laboratories' measurements.", "HSE06": 0.08, "r²SCAN": 0.09, "PBEsol": 0.08}], "agreement": {"margin": 0.1, "all methods": {"on_each_member's_sign": {"agree": 1, "disagree": 0, "too_close_to_tell": 1}, "on_each_pair's_order": {"agree": 0, "disagree": 0, "too_close_to_tell": 1}}, "r²SCAN against HSE06": {"on_each_member's_sign": {"agree": 1, "disagree": 0, "too_close_to_tell": 1}, "on_each_pair's_order": {"agree": 0, "disagree": 0, "too_close_to_tell": 1}, "mean_difference": 0.005, "mean_absolute_difference_as_percent_of_the_mean_size": 4.3, "mean_absolute_difference_in_changes_between_members_as_percent_of_their_mean_size": null}, "PBEsol against HSE06": {"on_each_member's_sign": {"agree": 1, "disagree": 0, "too_close_to_tell": 1}, "on_each_pair's_order": {"agree": 0, "disagree": 0, "too_close_to_tell": 1}, "mean_difference": -0.01, "mean_absolute_difference_as_percent_of_the_mean_size": 8.7, "mean_absolute_difference_in_changes_between_members_as_percent_of_their_mean_size": null}}}]}